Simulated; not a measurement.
{"material": "amorphous SiO₂/largely crystalline HfO₂ with an oxide layer of 50% Ca and 50% Pb", "family": "dipole layers between amorphous silica and largely crystalline hafnia", "design": {"dopant": "Ca", "codopant": "Pb", "share": 50}, "added_cations_1e14_per_cm2": {"Ca": 3.63, "Pb": 3.63}, "method": "Learned potentials made this structure. NEP89 quenched the two films, and PET-MAD relaxed them, and then, with every mass set to 25 u, melted the middle of the stack at 5000 K, held it at 3200 K for 4.5 ps, cooled it to 1400 K in 9 ps and then to 100 K, and relaxed it. r²SCAN at 500 eV (PAW, Γ point, dipole correction) then relaxed it for up to 12 steps, towards 0.12 eV/Å. Atoms tagged 0 stayed where the potentials put them, and those tagged 2 moved as one body. The undoped stacks' and crystalline oxides' values were calculated beforehand in the DFT code, with the same PAW files. A threshold shift is the vacuum step of a blank, which is the same stack with a layer of HfO₂, less this stack's.", "check_against_measurements": "This method missed its check: for six elements, differences between mean shifts were 0.32 V off, where 0.25 was allowed and predicting no change gives 0.44. That supports a large change's direction, and not its size. The other quantities are unchecked. No measured shift was compared for Ca. No measured shift was compared for Pb.", "limits": "There is no silicon channel, gate metal or fixed charge, and the layer was put at the interface by hand. The potentials have no explicit long-range electrostatics. PET-MAD's energies favour large dipoles more than r²SCAN's do, so it probably exaggerates differences between layers. The slab's free faces can set its gap. The melt's height is fixed by an assumed volume for each oxide, which the added thickness mostly repeats.", "note": "This is one small glass. Its step scatters from glass to glass by 0.6 to 1.2 V, depending on the layer, so only the mean of many is a prediction. A state's shares are as the DFT code divides it among the atoms, and another division would give other shares.", "zero_of_the_shifts": "The blank only adds HfO₂ to HfO₂, which should shift nothing, yet its vacuum step lies 0.26 ± 0.05 V from that of the stack with no layer, for an unknown cause. So the zero of these shifts is unsure by about that much, and those from the blank were mostly more negative than the measured ones.", "threshold_shift_of_all_cells_V": {"mean": -0.841, "standard_error": 0.073, "cells": 128, "mean_from_the_stack_with_no_layer": -0.576}, "r2SCAN": {"vacuum_step_hafnia_less_silica_eV": -0.637, "slab_gap_eV": 3.776, "highest_filled_state_shares": {"Si": 0.01, "O": 0.74, "Hf": 0.01, "Ca": 0.01, "Pb": 0.23}, "lowest_empty_state_shares": {"Si": 0.02, "O": 0.45, "Hf": 0.08, "Ca": 0.01, "Pb": 0.44}, "threshold_shift_V": -0.836, "largest_force_left_eV_per_angstrom": 0.482, "dopants": {"Ca": {"effective_coordination_number": 4.19, "oxygen_bond_angstrom": 2.259, "share_of_its_oxygens_on_Si": 0.41, "share_of_its_oxygens_on_Hf": 0.65}, "Pb": {"effective_coordination_number": 3.05, "oxygen_bond_angstrom": 2.288, "share_of_its_oxygens_on_Si": 0.45, "share_of_its_oxygens_on_Hf": 0.55}}, "Si_O_Si_bridges": 42, "oxygens_on_one_Si": 11, "O_O_bonds": 0}, "structure_from_the_learned_potentials": {"cell_angstrom": [10.5, 10.5, 29.0], "elements": "Si Si O O O O O Si O O Si O O O Si O O O Si O O Si Si O O O O Si O O O O Si O Si O Si O Si O O O O O Si O Si Si Si O O Si Si O O O O O O Si O O O O O Si O Si Si O Si O O O O Hf O Hf Hf Hf O O O O O O Hf Hf Hf O O O Hf Hf Hf O O O O O Hf O O O O Hf Hf O O Hf O Hf O O O Hf Hf O O O Hf Hf O O Hf O Hf Hf O Hf O Hf O O O O O O O O O O O O O Ca Ca O Ca O O O O O O Pb Pb Pb Ca Pb", "tags": "0001110101000000110010010001101100011110110111111000000001011011000101102221221221121121121221121121222211112222121212121211112221221111111122221111111111111111", "positions_angstrom": [[7.484, 8.54, 6.167], [7.099, 0.85, 6.155], [1.597, 6.34, 5.824], [5.526, 0.474, 11.973], [5.324, 4.91, 12.19], [8.199, 8.005, 10.431], [4.735, 9.194, 8.833], [1.473, 9.668, 11.156], [6.748, 2.186, 5.289], [0.978, 0.652, 10.728], [2.865, 2.581, 6.292], [6.34, 3.605, 7.399], [8.898, 7.745, 6.213], [1.711, 3.65, 5.855], [1.023, 4.974, 6.466], [5.766, 0.5, 7.055], [3.437, 6.437, 13.454], [5.531, 7.519, 12.2], [5.43, 6.338, 5.93], [4.28, 2.982, 5.652], [6.199, 2.716, 10.807], [6.027, 9.98, 8.305], [9.657, 0.68, 7.985], [10.134, 2.872, 11.482], [5.428, 6.012, 7.545], [2.886, 7.628, 7.781], [1.308, 4.886, 8.068], [4.972, 6.261, 13.135], [1.647, 6.339, 10.247], [9.919, 5.189, 6.274], [6.506, 0.353, 9.564], [9.908, 3.379, 14.198], [6.574, 5.019, 8.182], [10.076, 2.051, 8.78], [5.82, 3.424, 5.858], [1.782, 2.962, 10.089], [5.572, 1.226, 10.612], [0.373, 7.62, 14.403], [9.629, 4.634, 11.405], [6.456, 7.503, 5.501], [4.067, 1.449, 9.989], [9.858, 4.943, 9.857], [7.07, 8.876, 7.715], [10.241, 5.673, 12.414], [5.493, 4.16, 10.8], [6.442, 5.101, 9.794], [9.039, 2.882, 13.011], [8.58, 0.004, 13.251], [9.204, 9.207, 10.497], [3.097, 2.569, 7.891], [2.08, 8.963, 5.695], [1.762, 10.338, 6.526], [2.645, 7.499, 6.177], [8.332, 1.097, 7.175], [2.472, 10.2, 7.969], [7.482, 9.965, 5.355], [10.321, 6.966, 8.225], [2.659, 9.024, 10.237], [4.007, 6.961, 5.487], [0.62, 5.86, 9.191], [9.971, 10.423, 14.103], [2.395, 1.121, 5.771], [9.4, 10.02, 9.075], [4.115, 4.051, 9.944], [0.201, 0.15, 6.855], [9.241, 6.435, 7.104], [7.943, 5.784, 7.795], [0.441, 2.091, 10.214], [3.154, 8.936, 8.703], [0.199, 8.684, 10.976], [3.255, 2.763, 9.466], [5.884, 4.93, 5.203], [5.5, 4.163, 21.781], [5.502, 7.664, 21.774], [8.028, 0.67, 21.975], [0.209, 7.794, 19.658], [8.025, 7.668, 21.972], [4.244, 0.663, 23.358], [5.192, 0.623, 19.634], [9.493, 4.166, 23.37], [2.774, 7.66, 21.965], [3.968, 7.701, 17.785], [4.159, 5.912, 19.82], [0.253, 0.676, 21.777], [9.412, 9.433, 20.101], [1.088, 5.903, 20.06], [4.245, 4.162, 23.364], [7.891, 2.125, 18.386], [1.092, 9.375, 14.522], [5.533, 2.416, 23.738], [9.12, 0.43, 18.12], [0.249, 4.164, 21.787], [9.494, 7.667, 23.359], [7.774, 5.96, 18.158], [0.2, 4.032, 19.668], [3.094, 2.409, 23.793], [1.342, 7.858, 18.064], [6.626, 2.428, 20.053], [0.285, 9.418, 23.721], [5.848, 6.202, 14.52], [1.662, 9.414, 22.254], [0.251, 7.662, 21.776], [2.778, 0.667, 21.968], [3.095, 9.412, 23.779], [3.882, 3.945, 18.001], [0.06, 0.627, 19.631], [5.204, 4.149, 19.59], [6.593, 7.785, 18.0], [8.344, 5.922, 23.792], [9.497, 0.668, 23.362], [5.504, 0.674, 21.779], [1.658, 2.414, 22.267], [1.227, 3.807, 17.929], [5.533, 9.415, 23.726], [4.106, 2.374, 19.986], [6.91, 5.916, 22.263], [2.622, 9.471, 18.065], [8.025, 4.167, 21.984], [6.55, 4.231, 18.032], [3.095, 5.916, 23.79], [5.179, 7.62, 19.615], [6.912, 9.418, 22.262], [1.458, 2.379, 20.144], [1.377, 0.7, 18.118], [7.977, 9.347, 18.697], [9.432, 2.382, 19.71], [4.242, 7.661, 23.353], [1.657, 5.911, 22.266], [8.346, 9.417, 23.79], [2.735, 2.349, 18.48], [0.284, 5.918, 23.738], [6.909, 2.418, 22.269], [4.103, 9.365, 19.701], [9.272, 4.778, 18.568], [6.629, 9.354, 20.172], [7.491, 9.476, 13.84], [6.739, 5.98, 20.033], [2.368, 9.532, 16.016], [6.636, 0.492, 18.198], [1.442, 9.458, 20.077], [8.346, 2.416, 23.797], [5.533, 5.915, 23.73], [0.285, 2.413, 23.741], [2.774, 4.163, 21.981], [8.258, 4.098, 12.167], [2.604, 5.88, 18.176], [6.223, 7.466, 10.143], [8.237, 2.737, 16.586], [9.958, 4.041, 16.297], [9.067, 7.554, 18.476], [8.126, 5.659, 16.154], [8.125, 1.596, 13.237], [3.906, 0.745, 17.995], [1.978, 9.516, 12.692], [8.828, 10.297, 11.648], [6.54, 3.986, 15.692], [8.742, 6.862, 13.941], [5.247, 9.475, 13.375], [1.62, 6.833, 12.357], [5.312, 7.977, 16.074]]}, "structure_after_r2SCAN": {"cell_angstrom": [10.5, 10.5, 29.0], "elements": "Si Si O O O O O Si O O Si O O O Si O O O Si O O Si Si O O O O Si O O O O Si O Si O Si O Si O O O O O Si O Si Si Si O O Si Si O O O O O O Si O O O O O Si O Si Si O Si O O O O Hf O Hf Hf Hf O O O O O O Hf Hf Hf O O O Hf Hf Hf O O O O O Hf O O O O Hf Hf O O Hf O Hf O O O Hf Hf O O O Hf Hf O O Hf O Hf Hf O Hf O Hf O O O O O O O O O O O O O Ca Ca O Ca O O O O O O Pb Pb Pb Ca Pb", "tags": "0001110101000000110010010001101100011110110111111000000001011011000101102221221221121121121221121121222211112222121212121211112221221111111122221111111111111111", "positions_angstrom": [[7.484, 8.54, 6.167], [7.099, 0.85, 6.155], [1.597, 6.34, 5.824], [5.376, -0.107, 11.679], [5.334, 5.042, 12.082], [7.974, 8.048, 10.352], [4.735, 9.194, 8.833], [1.365, 9.533, 11.11], [6.748, 2.186, 5.289], [0.929, 0.565, 10.743], [2.865, 2.581, 6.292], [6.34, 3.605, 7.399], [8.898, 7.745, 6.213], [1.711, 3.65, 5.855], [1.023, 4.974, 6.466], [5.766, 0.5, 7.055], [3.171, 5.998, 13.404], [5.301, 7.521, 12.771], [5.43, 6.338, 5.93], [4.28, 2.982, 5.652], [5.968, 2.567, 11.101], [6.027, 9.98, 8.305], [9.657, 0.68, 7.985], [10.055, 2.817, 11.423], [5.428, 6.012, 7.545], [2.886, 7.628, 7.781], [1.308, 4.886, 8.068], [4.74, 6.057, 13.287], [1.574, 6.248, 10.293], [9.919, 5.189, 6.274], [6.492, 0.459, 9.5], [9.673, 3.417, 14.008], [6.574, 5.019, 8.182], [10.076, 2.051, 8.78], [5.82, 3.424, 5.858], [1.762, 2.893, 10.118], [5.461, 1.074, 10.627], [0.068, 7.466, 14.288], [9.465, 4.574, 11.243], [6.456, 7.503, 5.501], [3.98, 1.369, 9.992], [9.798, 4.872, 9.725], [7.07, 8.876, 7.715], [9.96, 5.654, 12.264], [5.473, 4.087, 10.813], [6.456, 4.954, 9.79], [8.879, 2.803, 12.821], [8.524, -0.067, 13.244], [9.089, 9.157, 10.442], [3.097, 2.569, 7.891], [2.08, 8.963, 5.695], [1.762, 10.338, 6.526], [2.645, 7.499, 6.177], [8.332, 1.097, 7.175], [2.472, 10.2, 7.969], [7.482, 9.965, 5.355], [10.321, 6.966, 8.225], [2.607, 8.962, 10.216], [4.007, 6.961, 5.487], [0.585, 5.832, 9.176], [9.897, 10.42, 14.115], [2.395, 1.121, 5.771], [9.341, 10.031, 9.068], [4.1, 3.985, 9.952], [0.201, 0.15, 6.855], [9.241, 6.435, 7.104], [7.943, 5.784, 7.795], [0.43, 2.014, 10.212], [3.154, 8.936, 8.703], [0.086, 8.579, 10.832], [3.228, 2.712, 9.47], [5.884, 4.93, 5.203], [5.216, 3.46, 21.554], [5.218, 6.961, 21.548], [7.743, -0.033, 21.749], [-0.058, 7.091, 19.42], [7.74, 6.965, 21.746], [3.959, -0.04, 23.132], [4.943, -0.061, 19.423], [9.209, 3.463, 23.144], [2.489, 6.957, 21.739], [3.689, 7.049, 17.606], [3.895, 5.207, 19.57], [-0.032, -0.027, 21.55], [9.146, 8.743, 19.87], [0.847, 5.216, 19.827], [3.96, 3.458, 23.137], [7.617, 1.424, 18.128], [0.898, 9.159, 14.471], [5.249, 1.712, 23.512], [8.852, -0.267, 17.885], [-0.035, 3.461, 21.561], [9.209, 6.964, 23.133], [7.5, 5.29, 17.95], [-0.05, 3.355, 19.455], [2.81, 1.706, 23.566], [1.07, 7.18, 17.826], [6.362, 1.712, 19.811], [0.001, 8.715, 23.495], [5.462, 5.69, 14.707], [1.377, 8.711, 22.028], [-0.033, 6.959, 21.55], [2.493, -0.036, 21.741], [2.81, 8.708, 23.553], [3.656, 3.23, 17.762], [-0.223, -0.051, 19.404], [4.949, 3.448, 19.363], [6.312, 7.096, 17.778], [8.059, 5.218, 23.565], [9.212, -0.036, 23.135], [5.22, -0.029, 21.552], [1.373, 1.711, 22.04], [0.983, 3.128, 17.719], [5.249, 8.712, 23.499], [3.834, 1.694, 19.784], [6.625, 5.213, 22.037], [2.365, 8.789, 17.952], [7.741, 3.464, 21.758], [6.332, 3.513, 17.809], [2.811, 5.213, 23.563], [4.908, 6.922, 19.41], [6.628, 8.715, 22.036], [1.18, 1.684, 19.92], [1.11, 0.022, 17.906], [7.715, 8.655, 18.479], [9.162, 1.716, 19.421], [3.958, 6.958, 23.127], [1.373, 5.208, 22.04], [8.062, 8.714, 23.564], [2.486, 1.661, 18.274], [-0.0, 5.215, 23.511], [6.625, 1.714, 22.042], [3.834, 8.681, 19.534], [9.04, 4.173, 18.385], [6.361, 8.665, 19.944], [7.416, 9.451, 13.851], [6.458, 5.279, 19.808], [2.225, 8.988, 15.882], [6.36, -0.208, 17.949], [1.168, 8.759, 19.845], [8.061, 1.713, 23.571], [5.249, 5.212, 23.504], [0.001, 1.71, 23.514], [2.49, 3.46, 21.755], [8.086, 3.963, 11.916], [2.369, 5.18, 17.898], [5.933, 7.581, 10.672], [8.011, 2.052, 16.33], [9.715, 3.427, 16.184], [8.797, 6.876, 18.243], [7.91, 4.996, 15.973], [8.002, 1.511, 13.122], [3.654, 0.052, 17.81], [1.799, 9.284, 12.656], [8.812, 10.203, 11.658], [6.335, 3.361, 15.476], [8.558, 6.463, 13.998], [5.235, 9.717, 13.671], [1.416, 6.685, 12.388], [4.983, 7.563, 15.955]]}, "run_times": ["melt and quench of 2 cells with the learned potential PET-MAD, 64 runs (160 atoms): 2,418 to 5,605 s each on 4 vCPUs (AMD EPYC, Intel Xeon).", "r²SCAN relaxation, 128 runs (160 atoms): 101 to 1,026 s each on 16 vCPUs (AMD EPYC, Intel Xeon).", "HSE06 single point, 4 runs (160 atoms): 413 to 654 s each on 16 vCPUs (AMD EPYC)."]}